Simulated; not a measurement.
{"formula": "Y2BiSb", "space_group": "R-3m", "property": "Mössbauer parameters", "of": {"nucleus": "121Sb"}, "method": {"name": "r²SCAN+rVV10", "program": "dft", "known_error": "In our tests its isomer shifts missed 16 measured ones by 0.5 mm/s on average, and its quadrupole couplings missed 83 measured ones of various elements, three of them Sb's, by 10% in the median."}, "notes": ["The parameters are for atoms at rest. Velocities are for the γ ray of 37.13 keV. The coupling is eQVzz, for the ground level's tabulated quadrupole moment Q of −543 mb (Stone, IAEA, INDC(NDS)-0833, 2021).", "The isomer shift is against InSb, from the density at the nucleus by a straight line that is fitted to the measured shifts of 16 sites. In our tests that line put InSb itself at +0.47 mm/s, and not at zero. How well it ranks similar crystals hasn't been tested.", "Spin–orbit coupling is left out, which can move the gradients at and beside Bi and Sb. In our tests it moved some heavy elements' by next to nothing, and Bi's in Bi₂Se₃ by over half."], "values": {"sites": {"Sb": {"isomer_shift_mm_per_s": 1.5, "quadrupole_coupling_mm_per_s": 0.18, "Vzz_1e21_V_per_m2": -0.4, "asymmetry": 0, "Vzz_axis": "along c"}}}, "structure": {"cell": {"a": 4.409, "c": 21.614}, "sites": [["Y", "6c", 0, 0, 0.2483], ["Bi", "3a", 0, 0, 0], ["Sb", "3b", 0, 0, 0.5]], "relaxed_in": "r²SCAN+rVV10", "starting_structure": "a calculated one from the Alexandria database"}, "ground_state": {"method": "r²SCAN+rVV10", "program": "dft", "energy_above_hull_meV_per_atom": 1, "magnetic_order": "none"}, "notes_on_the_results": {"notes": ["By Löwdin's projections, Sb's valence shell holds 1.53 s and 4.03 p electrons, of which the p orbital along the axis of Vzz holds 1.35 electrons, and the two across it 1.34 each on average. These counts move charge from anions to cations, so they compare only between sites with like neighbours, and to about 0.03 electron. In our tests an imbalance of under 0.2 electron followed the gradient poorly. In a few test crystals an s electron was worth about −19 mm/s of shift, and a p electron +1."]}, "run_times": {"this_property": ["r²SCAN+rVV10 single point with electric field gradients, 2 runs (4 atoms): 10 s (4,000 k-points) and 15 s (8,788 k-points) on 16 vCPUs (AMD EPYC).", "r²SCAN+rVV10 single point (4 atoms, 1,728 k-points): 23 s on 4 vCPUs (AMD EPYC).", "Together these used 8.2 vCPU-minutes."]}}